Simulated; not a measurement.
{"material": "Pd(001) on ZnAl₂O₄(001) (spinel structure)", "family": "metal films on oxides and halides", "design": {"metal": "Pd(001)", "substrate": "ZnAl2O4(001)"}, "interface": "Pd(001) on ZnAl₂O₄(001) (spinel structure)", "metal_structure": "fcc", "model": "A clean film on a clean face, at 0 K. It is strained to a common cell with at least six of its atoms to a layer, and never to a smaller one or a multiple of that, even where the two lattices match, so it usually meets the face at many different sites. The work of adhesion is the work to part them, or twice the metal's surface energy if that is less. The contact angle follows from it by the Young–Dupré equation.", "method": "r²SCAN+rVV10 with PAW at 450 eV, in the DFT code. The learned potential PET-MAD searched for the face's reconstruction and the film's placing, and DFT relaxed the lowest that it found, with the ceramic's lower half held and the film's outer layers rigid. There is no dipole correction. Each material's crystal and surface energy, and an insulator's band edges, were calculated once beforehand, and aren't among this design's timed runs.", "check_against_measurements": {"summary": "The work of adhesion was compared with published wetting, mostly read at second hand (Harding 1970, Ogino 1973, Li 1992, Gladkikh 2015, and others). Nearly all is of liquid drops, whose works were divided by 0.78, the median ratio of the liquids' measured tensions to the calculated surface energies. On 46 pairs, changes were 0.73 J/m² off, against 0.84 for predicting none, but changes of substrate alone were no better than predicting none, and Fe, Co and Ni on silica came out about 1 J/m² too low. So the least change is supported only for a change of metal. A single contact angle, fitted to all pairs, does better, at 0.60. Pairs that reacted in the laboratory were left out, though some are allowed here, such as Ti on MgO. The angle was not scored, and the height and the barrier are unchecked. Three pairs that were found later, on Y₂O₃ and BaTiO₃, were missed by 0.4 to 0.6 J/m², and leave those figures nearly as they are. Only 16 of the listed crystals were compared, so the rest are unchecked, as are films of Sb, Bi and compounds.", "properties": {"work of adhesion": {"bar": "missed, with an error in a change of 0.73 J/m² where at most 0.45 was allowed, and 73% of signs right where 80% were needed", "least_change_taken_as_resolved": "0.8 J/m²"}}, "failed": {"a work of adhesion's change between two substrates": "an error in a change of 0.68 J/m², against a bar of 0.45 and 0.60 for predicting no change"}}, "warnings": ["This face is polar, so half of its outermost plane was moved to the slab's other side. A real one may be compensated otherwise."], "work_of_adhesion_J_per_m2": 1.15, "work_to_part_J_per_m2": 1.15, "work_to_part_before_sides_relax_J_per_m2": 1.33, "work_to_part_by_PET_MAD_J_per_m2": 0.73, "given_back_as_sides_relax_J_per_m2": {"film": 0.05, "ceramic": 0.14}, "contact_angle_degrees": 117, "metal_surface_energy_J_per_m2": 2.1, "ceramic_surface_energy_mean_of_both_faces_J_per_m2": 1.85, "first_layer_above_highest_ceramic_atom_angstrom": 2.28, "first_layer_to_nearest_ceramic_atom": {"Pd–Zn": {"least_angstrom": 2.59, "mean_angstrom": 3.38, "film_atoms": 9, "film_atoms_near_the_least": 2, "near_means_within_angstrom": 0.35}, "Pd–O": {"least_angstrom": 2.22, "mean_angstrom": 2.69, "film_atoms": 9, "film_atoms_near_the_least": 3, "near_means_within_angstrom": 0.35}, "Pd–Al": {"least_angstrom": 2.63, "mean_angstrom": 3.09, "film_atoms": 9, "film_atoms_near_the_least": 5, "near_means_within_angstrom": 0.35}}, "in_the_top_angstrom_of_a_cell_of_the_bare_face": "8 O, 2 Zn and 4 Al", "area_angstrom2": 65.0, "film_principal_strains": [-0.0234, -0.0234], "angle_as_laid_between_film_shortest_in_plane_bond_and_face_shortest_repeat_degrees": 0.0, "k_mesh": [3, 3, 1], "electron_barrier_with_HSE06_edges_eV": 3.13, "ceramic_HSE06_gap_on_its_mesh_eV": 6.05, "barrier_range_over_the_middle_atoms_eV": 0.65, "barrier_definition": "The bulk's HSE06 conduction edge, lined up on the electrostatic potential at the slab's middle atoms, less the slab's r²SCAN+rVV10 Fermi level. The range is the span of those atoms' line-ups. That span is between single sites of a thin, relaxed slab, and isn't the mean's error. In 173 test designs the innermost atoms alone moved the mean by at most about 0.25 eV.", "bulk_HSE06_and_r2SCAN_edges_seconds_on_16_CPUs": 11, "structure_relaxed_by_PET_MAD": {"cell_angstrom": [[5.701, 5.701, 0.0], [-5.701, 5.701, 0.0], [0.0, 0.0, 25.732]], "elements": ["Zn", "O", "O", "O", "O", "Al", "Al", "Al", "Al", "O", "O", "O", "O", "Zn", "Zn", "O", "O", "O", "O", "Al", "Al", "Al", "Al", "O", "O", "O", "O", "Zn", "Zn", "O", "O", "O", "O", "Al", "Al", "Al", "Al", "O", "O", "O", "O", "Zn", "Zn", "O", "O", "O", "O", "Al", "Al", "Al", "Al", "O", "O", "O", "O", "Zn", "Pd", "Pd", "Pd", "Pd", "Pd", "Pd", "Pd", "Pd", "Pd", "Pd", "Pd", "Pd", "Pd", "Pd", "Pd", "Pd", "Pd", "Pd", "Pd", "Pd", "Pd", "Pd", "Pd", "Pd", "Pd", "Pd", "Pd", "Pd", "Pd", "Pd", "Pd", "Pd", "Pd", "Pd", "Pd", "Pd"], "positions_angstrom": [[-1.383, 1.423, 5.756], [-0.003, 11.272, 5.501], [0.003, 5.433, 5.569], [-0.006, 8.817, 5.57], [0.001, 2.979, 5.5], [-1.391, 9.946, 5.832], [-1.383, 4.301, 5.815], [1.389, 4.306, 5.831], [1.381, 9.949, 5.815], [2.937, 5.52, 5.778], [-2.939, 5.522, 5.758], [2.761, 3.028, 5.777], [-2.764, 3.028, 5.759], [1.392, 1.43, 5.75], [-0.0, 7.126, 6.504], [1.598, 4.288, 7.665], [-4.108, 4.261, 7.643], [4.101, 4.26, 7.666], [-1.594, 4.288, 7.643], [-2.833, 8.549, 7.783], [2.829, 8.551, 7.751], [2.831, 5.701, 7.784], [-2.83, 5.699, 7.75], [-1.552, 7.122, 7.805], [4.068, 7.128, 7.784], [-4.069, 7.121, 7.783], [1.55, 7.128, 7.806], [-0.0, 9.976, 8.729], [-0.0, 4.276, 8.729], [-2.85, 8.351, 9.692], [2.85, 8.411, 9.633], [-2.843, 5.84, 9.632], [2.845, 5.901, 9.692], [-4.279, 7.126, 9.662], [1.419, 7.127, 9.695], [-1.42, 7.117, 9.697], [-1.422, 1.434, 9.663], [-0.023, 2.694, 9.837], [0.02, 8.378, 9.82], [0.018, 0.179, 9.793], [-0.022, 5.851, 9.865], [2.855, 5.718, 11.777], [-2.848, 4.275, 10.804], [-1.255, 7.212, 11.665], [-1.253, 1.341, 11.644], [1.264, 1.485, 11.656], [1.266, 7.065, 11.682], [0.068, 11.384, 11.648], [-0.073, 5.695, 11.728], [0.066, 8.577, 11.671], [-0.075, 2.849, 11.704], [1.239, 4.271, 11.939], [1.217, 9.982, 11.8], [-1.238, 9.983, 11.934], [-1.247, 4.27, 11.922], [2.844, 2.831, 11.781], [1.445, 11.733, 14.147], [3.544, 9.956, 14.091], [-0.294, 13.755, 14.314], [-0.592, 9.918, 14.145], [1.478, 8.142, 14.139], [-2.304, 11.981, 14.279], [3.376, 13.582, 14.267], [5.414, 11.839, 14.326], [1.628, 15.644, 14.118], [1.552, 13.681, 16.261], [3.44, 11.765, 16.263], [5.407, 9.941, 16.27], [-0.39, 11.804, 16.268], [1.513, 9.935, 16.161], [3.445, 8.114, 16.259], [-2.339, 9.938, 16.238], [-0.392, 8.075, 16.264], [1.556, 6.2, 16.267], [1.54, 11.84, 18.286], [3.44, 9.939, 18.286], [-0.36, 13.74, 18.286], [-0.36, 9.939, 18.286], [1.54, 8.039, 18.286], [-2.261, 11.84, 18.286], [3.44, 13.74, 18.286], [5.34, 11.84, 18.286], [1.54, 15.64, 18.286], [1.54, 13.74, 20.232], [3.44, 11.84, 20.232], [5.34, 9.939, 20.232], [-0.36, 11.84, 20.232], [1.54, 9.939, 20.232], [3.44, 8.039, 20.232], [-2.261, 9.939, 20.232], [-0.36, 8.039, 20.232], [1.54, 6.139, 20.232]]}, "structure_relaxed_by_DFT": {"cell_angstrom": [[5.701, 5.701, 0.0], [-5.701, 5.701, 0.0], [0.0, 0.0, 25.732]], "elements": ["Zn", "O", "O", "O", "O", "Al", "Al", "Al", "Al", "O", "O", "O", "O", "Zn", "Zn", "O", "O", "O", "O", "Al", "Al", "Al", "Al", "O", "O", "O", "O", "Zn", "Zn", "O", "O", "O", "O", "Al", "Al", "Al", "Al", "O", "O", "O", "O", "Zn", "Zn", "O", "O", "O", "O", "Al", "Al", "Al", "Al", "O", "O", "O", "O", "Zn", "Pd", "Pd", "Pd", "Pd", "Pd", "Pd", "Pd", "Pd", "Pd", "Pd", "Pd", "Pd", "Pd", "Pd", "Pd", "Pd", "Pd", "Pd", "Pd", "Pd", "Pd", "Pd", "Pd", "Pd", "Pd", "Pd", "Pd", "Pd", "Pd", "Pd", "Pd", "Pd", "Pd", "Pd", "Pd", "Pd"], "positions_angstrom": [[-1.383, 1.423, 5.756], [-0.003, 11.272, 5.501], [0.003, 5.433, 5.569], [-0.006, 8.817, 5.57], [0.001, 2.979, 5.5], [-1.391, 9.946, 5.832], [-1.383, 4.301, 5.815], [1.389, 4.306, 5.831], [1.381, 9.949, 5.815], [2.937, 5.52, 5.778], [-2.939, 5.522, 5.758], [2.761, 3.028, 5.777], [-2.764, 3.028, 5.759], [1.392, 1.43, 5.75], [-0.0, 7.126, 6.504], [1.598, 4.288, 7.665], [-4.108, 4.261, 7.643], [4.101, 4.26, 7.666], [-1.594, 4.288, 7.643], [-2.833, 8.549, 7.783], [2.829, 8.551, 7.751], [2.831, 5.701, 7.784], [-2.83, 5.699, 7.75], [-1.552, 7.122, 7.805], [4.068, 7.128, 7.784], [-4.069, 7.121, 7.783], [1.55, 7.128, 7.806], [0.0, 9.976, 8.729], [0.0, 4.276, 8.729], [-2.853, 8.353, 9.679], [2.846, 8.41, 9.623], [-2.846, 5.842, 9.622], [2.841, 5.899, 9.682], [-4.281, 7.129, 9.662], [1.417, 7.124, 9.695], [-1.425, 7.118, 9.694], [-1.428, 1.432, 9.663], [-0.031, 2.692, 9.822], [0.017, 8.373, 9.802], [0.016, 0.184, 9.775], [-0.029, 5.855, 9.85], [2.849, 5.719, 11.792], [-2.85, 4.276, 10.803], [-1.263, 7.215, 11.636], [-1.261, 1.339, 11.615], [1.257, 1.483, 11.626], [1.258, 7.07, 11.655], [0.053, 11.38, 11.62], [-0.076, 5.694, 11.71], [0.052, 8.582, 11.644], [-0.075, 2.85, 11.687], [1.24, 4.272, 11.891], [1.202, 9.984, 11.768], [-1.249, 9.984, 11.888], [-1.247, 4.269, 11.896], [2.84, 2.834, 11.788], [1.505, 11.815, 14.124], [3.514, 9.944, 14.025], [-0.344, 13.731, 14.272], [-0.446, 9.902, 14.111], [1.543, 8.033, 14.12], [-2.261, 11.87, 14.275], [3.401, 13.68, 14.258], [5.351, 11.855, 14.284], [1.555, 15.647, 14.088], [1.538, 13.732, 16.201], [3.414, 11.799, 16.208], [5.347, 9.939, 16.196], [-0.347, 11.805, 16.215], [1.543, 9.93, 16.094], [3.423, 8.075, 16.205], [-2.291, 9.937, 16.189], [-0.355, 8.071, 16.21], [1.54, 6.148, 16.204], [1.534, 11.84, 18.202], [3.434, 9.94, 18.202], [-0.366, 13.74, 18.202], [-0.366, 9.94, 18.202], [1.534, 8.04, 18.202], [-2.266, 11.84, 18.202], [3.434, 13.74, 18.202], [5.335, 11.84, 18.202], [1.534, 15.64, 18.202], [1.534, 13.74, 20.148], [3.434, 11.84, 20.148], [5.335, 9.94, 20.148], [-0.366, 11.84, 20.148], [1.534, 9.94, 20.148], [3.434, 8.039, 20.148], [-2.266, 9.94, 20.148], [-0.366, 8.039, 20.148], [1.534, 6.139, 20.148]]}, "run_times": ["search of a film's placings with PET-MAD (92 atoms): 61 s on 16 vCPUs (AMD EPYC).", "r²SCAN+rVV10 relaxation of a slab, 5 runs (36 to 92 atoms): 28 to 154 s each on 16 vCPUs (AMD EPYC).", "r²SCAN+rVV10 levels of a slab (92 atoms): 59 s on 16 vCPUs (AMD EPYC)."]}